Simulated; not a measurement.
{"formula": "Zn3MnSe4", "space_group": "P-43m", "property": "orbital make-up of the electronic states", "method": {"name": "r²SCAN, with Löwdin's projections of the states", "program": "our DFT code", "known_error": "In our tests on 61 crystals, our DFT code and VASP agreed within 0.05 eV on a centre and 1 point on a share nine times in ten, but another choice of orbitals often changes a share by 10 to 60% of itself, and typically moves a centre by 0.1 eV, or by 0.3 for an early metal's d and 0.7 for a metal's p."}, "notes": ["Our DFT code projects the states on free atoms' orbitals, made orthogonal by Löwdin's method, and our own script averages over energy, so counts and shares are approximate.", "A shell's centre is the mean energy of the middle 80% of its filled states, over all its element's atoms, and its marks are the means around their 10% and 90% points. Its count includes its share of the bonds, so a formally empty shell has one too.", "In our tests against measurement (in arXiv:1505.05245 and arXiv:2007.11150), r²SCAN put the d states of Zn and Cd 1.6 to 3.2 eV too high.", "Energies are from the valence-band top, and states are counted down to −12 eV, or −17 for Zn 3d and Se 4p. A shell may have gaps between its marks, so its centre is a mean and needn't be a level. Weight in a distant band can pull a mark far out, and the centre too.", "The shares of the highest filled and the lowest empty state are means over any states that are degenerate with them. Those within 0.3 eV can differ, since a flatter band nearby can outweigh that state.", "These states are calculated without spin–orbit coupling, which would split Se 4p.", "The remaining notes are on the crystal's structure and ground state.", "r²SCAN can choose the wrong magnetic order, or give one to a crystal that really has none."], "caution": "Some of these results are doubtful; see the notes after them.", "structure": {"cell": {"a": 5.735}, "sites": [["Zn", "3c", 0, 0.5, 0.5], ["Mn", "1b", 0.5, 0.5, 0.5], ["Se", "4e", 0.2447, 0.2447, 0.2447]], "relaxed_in": "r²SCAN", "starting_structure": "a calculated one from the Alexandria database"}, "values": {"filled_shells": {"Zn 3d": {"electrons_per_atom": 10.0, "centre_eV": -6.72, "lower_mark_eV": -6.9, "upper_mark_eV": -6.3}, "Mn 3d": {"electrons_per_atom": 5.4, "centre_eV": -2.55, "lower_mark_eV": -3.9, "upper_mark_eV": -0.6}, "Se 4p": {"electrons_per_atom": 5.0, "centre_eV": -2.52, "lower_mark_eV": -5.2, "upper_mark_eV": -0.7}}, "shares_within_0.3_eV_of_the_valence_band_top_percent": {"Se 4p": 74, "Mn 3d": 20, "Zn 3d": 2, "the rest": 4}, "shares_within_0.3_eV_of_the_conduction_band_bottom_percent": {"Se 4p": 16, "Mn 3d": 6, "the rest": 78}, "shares_of_the_highest_filled_state_percent": {"Se 4p": 78, "Mn 3d": 16, "Zn 3d": 3, "the rest": 3}, "shares_of_the_lowest_empty_state_percent": {"Se 4p": 13, "the rest": 87}}, "ground_state": {"method": "r²SCAN", "program": "our DFT code", "energy_above_hull_meV_per_atom": 123, "magnetic_order": "antiferromagnetic"}, "notes_on_the_results": {"notes": ["The rest of the states lies in shells that aren't named, such as most elements' outer s, or in no orbital, as between the atoms. At the conduction-band bottom it is so large that the named shells are a poor description. Most metals' empty p shells aren't projected on, so their neighbours' counts and shares take in part of that weight.", "The remaining notes are on the crystal's structure and ground state.", "Another structure of this formula, one built by analogy with a form of MgZn₃Se₄, in space group I-42m, lies 110 meV per atom below the crystal.", "Without a U, the gap in r²SCAN of a compound with moments on an open d shell can be several times too narrow."]}, "run_times": {"this_property": ["Our DFT code, r²SCAN single point with density of states (16 atoms, 75 k-points, 500-point k-mesh for the density of states, spin-polarised): 38 s on 16 vCPUs (AMD EPYC)."]}}